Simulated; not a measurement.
{"formula": "SrCu4In2", "space_group": "I4/mcm", "property": "optical response and colour of a metal", "method": {"name": "r²SCAN", "program": "dft", "known_error": "In our tests on 21 metals, its reflectance near 633 nm missed the measured one by 4 percentage points in the median, but by 19 to 28 in copper, TiN and AuAl₂, and in an earlier test by 38 in VN."}, "notes": ["The spectrum is that of independent particles, without local fields or spin–orbit coupling. The free electrons' damping isn't calculated, but taken as 0.1 eV. The transitions between bands are smeared by 0.1 eV, and their lifetimes, which would smooth peaks and dips, are left out.", "A reflectance is a flat surface's at normal incidence, and the colour is that of its mirror reflection in daylight. They and ε are means over polarisations. The film is free-standing and has that mean ε, and the sunlight is AM1.5G. The sphere is far smaller than the wavelength, and a value for a range is a mean over photon energy. The dip is the lowest clear local minimum from 390 to 750 nm, and its place is only rough.", "r²SCAN puts the filled d bands of Cu too high, so any transitions from them begin too low, in a true metal by some tenths of an eV.", "The lowest plasmon is taken as the first energy at which ε₁ rises through zero with an ε₂ under 2, or under 5 if that zero is sharp. The strongest peak of energy loss can lie far higher. Over 8 eV ε₁ often grazes zero, so the plasmon can be many eV wide, and another zero could have counted. Its energy hasn't been tested against measurement."], "structure": {"cell": {"a": 8.083, "c": 7.945}, "sites": [["Sr", "4a", 0, 0, 0.25], ["Cu", "16l", 0.1249, 0.6249, 0.1579], ["In", "8h", 0.3282, 0.8282, 0]], "relaxed_in": "r²SCAN", "starting_structure": "a calculated one from the Alexandria database"}, "values": {"unscreened_plasma_energy_of_free_electrons_eV": 4.55, "least_unscreened_plasma_energy_over_polarisations_eV": 4.32, "polarisation_of_plasmon_and_onset": "along c", "lowest_plasmon_eV": 10.97, "interband_onset_eV": null, "reflectance_percent": {"450 nm": 54, "550 nm": 55, "633 nm": 49, "650 nm": 50}, "permittivity_at_633_nm": {"ε1": -2.5, "ε2": 12}, "dip_in_reflectance": {"wavelength_nm": 630, "reflectance_percent": 49}, "interband_ε2": {"0.5 eV": 89, "0.75 eV": 39, "1 eV": 30, "1.25 eV": 24, "1.5 eV": 17, "2 eV": 12, "3 eV": 11, "5 eV": 4.8}, "plasmonic_quality_−ε1/ε2_at_633_nm": 0.21, "colour_CIELAB": {"L*": 78, "a*": -4, "b*": 0, "C*": 4}, "sunlight_absorbed_by_an_opaque_piece_percent": 36, "daylight_through_a_10_nm_film_percent": 30, "width_of_hyperbolic_range_eV": 0.0, "absorption_of_a_small_sphere_in_water_um2_per_um3": {"400 to 700 nm": 21, "700 to 1350 nm": 6.1}, "mean_interband_ε2_from_800_to_2500_nm": 34}, "ground_state": {"method": "r²SCAN", "program": "dft", "energy_above_hull_meV_per_atom": 79, "magnetic_order": "none"}, "notes_on_the_results": {"notes": ["The free electrons' plasma energy is 4.55 eV (4.3 across c and 5.0 along c). The plasmon is given for light polarised along c, where the crystal conducts best. That polarisation's ε₁ first rises through zero at 1.86 eV, but with an ε₂ of 6.5 that is too damped to count as a plasmon. The lowest zero that is sharp, or has little loss, is the plasmon at 10.97 eV.", "Up to 8 eV, the mean ε₂ of the transitions between bands has a local peak of 15 at 2.3 eV. For light polarised along c, the ε₂ of the transitions between bands is already over 1 at 0.3 eV, the lowest energy that is looked at, so no onset is given. A clear window, in which it stays under 1 just above the plasmon, is looked for only where the plasmon lies under 5 eV.", "At 633 nm, by axis, ε is −5.8 + 14i across c and 4.1 + 7.9i along c. Depending on the polarisation, it reflects 58% across c and 32% along c, a contrast of 26 points.", "Between 0.5 and 5 eV, a small sphere of it in water absorbs with its most prominent peak at 1.80 eV, where its cross-section for each volume is 18 μm² per μm³ and ε is −2.2 + 6.3i for the polarisation that absorbs most. By 5 eV that cross-section has risen further, to 106. The sphere's plasmon needs ε₁ near −3.5 and a small ε₂.", "From 1.86 eV to 2.44 eV, ε₁ is negative for one polarisation and positive for another. But to count as hyperbolic it has to be larger in size than ε₂ in both, and no such range is 0.05 eV wide. Within that stretch it comes nearest at 2.22 eV, where ε is −6.0 + 14i across c and 7.9 + 18i along c."]}, "run_times": {"this_property": ["r²SCAN single point with independent-particle optics (14 atoms, 256 k-points, 200 bands, k·p interpolation between the k-points): 2.6 min on 4 vCPUs (Intel Xeon)."]}}